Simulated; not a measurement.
{"material": "amorphous SiO₂/largely crystalline HfO₂ with an oxide layer of 75% Mo and 25% Gd", "family": "dipole layers between amorphous silica and largely crystalline hafnia", "design": {"dopant": "Mo", "codopant": "Gd", "share": 25}, "added_cations_1e14_per_cm2": {"Gd": 1.81, "Mo": 5.44}, "method": "Learned potentials made this structure. NEP89 quenched the two films, and PET-MAD relaxed them, and then, with every mass set to 25 u, melted the middle of the stack at 5000 K, held it at 3200 K for 4.5 ps, cooled it to 1400 K in 9 ps and then to 100 K, and relaxed it. r²SCAN in VASP at 420 eV (PAW, Γ point, dipole correction) then relaxed it for up to 12 steps, towards 0.12 eV/Å. Atoms tagged 0 stayed where the potentials put them, and those tagged 2 moved as one body. A threshold shift is the vacuum step of a blank, which is the same stack with a layer of HfO₂, less this stack's. The learned potential is poor for open 4f shells, so it melted Y in place of Gd, and only the DFT relaxation tells the two apart. There Gd is trivalent, with its 4f electrons held in the core, so their levels are left out of the gap. Our DFT code has no PAW file of Eu, Gd or Yb with 4f in the core, so VASP calculated these cells. The undoped ones are our DFT code's.", "check_against_measurements": "This method missed its check: for six elements, differences between mean shifts were 0.32 V off, where 0.25 was allowed and predicting no change gives 0.44. That supports a large change's direction, and not its size. The other quantities are unchecked. Measured with Gd alone, in other stacks: about −0.35 V from a cap of unknown dose, though +0.11 V without the gate's silicon overlayer (Caraveo-Frescas et al., Applied Physics Letters, 2012). No measured shift was compared for Mo.", "limits": "There is no silicon channel, gate metal or fixed charge, and the layer was put at the interface by hand. The potentials have no explicit long-range electrostatics. PET-MAD's energies favour large dipoles more than r²SCAN's do, so it probably exaggerates differences between layers. The slab's free faces can set its gap. The melt's height is fixed by an assumed volume for each oxide, which the added thickness mostly repeats.", "note": "This is one small glass. Its step scatters from glass to glass by 0.6 to 1.2 V, depending on the layer, so only the mean of many is a prediction. A state's shares are of its weight inside VASP's PAW spheres, and another division would give other shares.", "zero_of_the_shifts": "The blank only adds HfO₂ to HfO₂, which should shift nothing, yet its vacuum step lies 0.26 ± 0.05 V from that of the stack with no layer, for an unknown cause. So the zero of these shifts is unsure by about that much, and those from the blank were mostly more negative than the measured ones.", "threshold_shift_of_all_cells_V": {"mean": -0.372, "standard_error": 0.076, "cells": 127, "mean_from_the_stack_with_no_layer": -0.111}, "r2SCAN": {"vacuum_step_hafnia_less_silica_eV": -1.782, "slab_gap_eV": 2.484, "highest_filled_state_shares": {"O": 0.92, "Si": 0.0, "Hf": 0.07, "Mo": 0.01, "Gd": 0.0}, "lowest_empty_state_shares": {"O": 0.25, "Si": 0.0, "Hf": 0.03, "Mo": 0.71, "Gd": 0.0}, "threshold_shift_V": 0.679, "largest_force_left_eV_per_angstrom": 0.263, "dopants": {"Gd": {"effective_coordination_number": 5.83, "oxygen_bond_angstrom": 2.324, "share_of_its_oxygens_on_Si": 0.0, "share_of_its_oxygens_on_Hf": 0.64}, "Mo": {"effective_coordination_number": 4.27, "oxygen_bond_angstrom": 1.817, "share_of_its_oxygens_on_Si": 0.15, "share_of_its_oxygens_on_Hf": 0.38}}, "Si_O_Si_bridges": 46, "oxygens_on_one_Si": 4, "O_O_bonds": 0}, "structure_from_the_learned_potentials": {"cell_angstrom": [10.5, 10.5, 30.0], "elements": "O Si O Si O O Si Si O Si O Si O O O O Si O O O O Si Si O O O Si O O O O O Si O O O O Si O O O O Si O O Si Si Si O O O Si O O Si O O O O O O Si Si O O O O O Si Si Si Si O O O O O Hf O Hf O Hf O O O O Hf O O O Hf O O O Hf Hf O O O O O Hf O O O Hf O O O O O Hf Hf Hf Hf Hf Hf O O Hf O O O O Hf Hf O Hf O O Hf O Hf O O O O Hf Hf Hf O O O O O Mo O O O O O Mo O O O Gd O Mo O O Mo Mo O Mo O O O O O O O O Gd", "tags": "11000111100000111010100001100110101010001001010000001100100111111111110012121112111122121221121111122122122212211212212221221212222211112212121111111111111111111111111111111", "positions_angstrom": [[2.74, 9.914, 12.601], [6.963, 2.405, 11.037], [5.775, 4.204, 5.337], [0.482, 7.724, 5.98], [7.397, 4.171, 7.347], [2.743, 3.636, 9.737], [5.643, 10.445, 10.471], [3.876, 8.81, 12.121], [6.433, 3.55, 12.087], [7.151, 4.893, 5.9], [1.87, 5.605, 8.216], [2.647, 4.184, 8.226], [4.549, 8.046, 6.238], [10.038, 4.964, 7.212], [7.022, 2.802, 9.451], [8.147, 5.996, 9.183], [6.609, 6.477, 9.439], [0.224, 9.252, 5.436], [7.02, 8.007, 9.795], [6.677, 8.81, 7.351], [5.756, 1.366, 11.188], [1.114, 0.074, 5.888], [10.056, 5.0, 5.58], [2.691, 8.866, 8.141], [0.391, 0.531, 7.257], [0.468, 4.414, 14.371], [1.988, 3.275, 11.113], [0.072, 7.45, 7.556], [1.223, 1.496, 5.107], [0.032, 5.948, 9.839], [0.278, 0.673, 11.987], [8.544, 4.627, 5.076], [3.059, 9.395, 9.583], [0.797, 4.043, 5.1], [2.582, 1.888, 11.716], [3.434, 2.932, 5.392], [6.98, 10.372, 9.547], [5.918, 7.465, 6.869], [4.088, 4.281, 7.49], [10.306, 6.548, 5.098], [3.59, 2.127, 17.176], [8.363, 1.619, 7.442], [0.286, 5.98, 8.236], [0.376, 3.073, 10.966], [2.669, 10.062, 5.942], [6.999, 5.025, 11.915], [9.507, 0.617, 8.064], [7.537, 9.067, 8.697], [5.611, 6.534, 8.162], [2.092, 7.518, 5.928], [8.942, 9.605, 8.169], [4.738, 3.371, 6.294], [8.439, 1.934, 11.534], [9.873, 1.17, 9.52], [7.131, 2.637, 7.831], [1.788, 3.089, 7.354], [8.529, 4.76, 11.365], [5.706, 2.26, 7.064], [6.842, 6.506, 5.932], [6.064, 5.742, 10.758], [4.399, 10.295, 9.44], [9.948, 1.72, 11.021], [8.209, 7.317, 13.085], [3.588, 10.273, 16.143], [8.965, 7.245, 11.614], [3.303, 8.215, 10.7], [5.307, 9.451, 11.714], [1.88, 10.334, 10.158], [1.862, 0.43, 11.676], [9.094, 6.02, 10.533], [1.808, 2.898, 5.716], [3.081, 8.616, 6.576], [8.848, 9.51, 15.299], [1.952, 8.982, 24.92], [8.666, 7.878, 20.758], [5.452, 8.98, 24.916], [0.227, 6.602, 18.967], [0.329, 0.721, 20.542], [9.354, 0.969, 18.554], [3.702, 2.582, 24.482], [7.02, 0.74, 19.298], [3.534, 6.032, 20.552], [9.454, 5.36, 21.063], [4.698, 7.735, 20.632], [3.705, 4.052, 23.091], [7.204, 4.051, 23.1], [3.663, 9.457, 20.376], [1.96, 6.539, 24.864], [5.058, 0.08, 21.326], [0.201, 4.055, 23.103], [7.201, 2.578, 24.486], [8.814, 0.068, 21.233], [5.778, 2.697, 21.025], [8.951, 6.538, 24.871], [3.828, 2.0, 20.841], [8.448, 9.558, 19.351], [1.798, 5.327, 21.308], [2.695, 9.362, 18.495], [2.09, 10.408, 21.288], [1.955, 3.731, 24.912], [7.206, 1.326, 22.9], [7.638, 1.783, 20.878], [3.71, 6.58, 22.906], [0.194, 1.329, 22.905], [3.207, 6.072, 18.495], [5.454, 5.169, 23.388], [0.199, 9.3, 23.106], [7.205, 6.578, 22.909], [6.977, 5.882, 19.23], [3.7, 9.3, 23.099], [8.95, 3.729, 24.92], [7.466, 1.889, 17.707], [1.906, 7.551, 18.194], [3.703, 7.831, 24.493], [0.084, 7.318, 20.837], [0.202, 7.834, 24.5], [8.952, 5.17, 23.396], [9.553, 2.414, 21.064], [5.453, 1.286, 24.852], [7.202, 7.83, 24.496], [3.701, 1.325, 22.9], [0.053, 9.272, 19.89], [7.204, 9.298, 23.102], [5.453, 6.536, 24.866], [6.721, 7.214, 20.7], [0.2, 2.582, 24.49], [5.442, 5.43, 21.237], [5.453, 10.414, 23.383], [0.204, 6.581, 22.914], [8.95, 8.982, 24.924], [1.95, 10.418, 23.389], [5.449, 3.728, 24.913], [0.402, 3.85, 20.847], [2.185, 7.706, 20.361], [3.912, 3.912, 19.665], [3.177, 3.79, 14.956], [1.95, 1.29, 24.857], [8.95, 10.418, 23.39], [5.961, 4.135, 19.598], [1.955, 5.171, 23.39], [4.92, 5.881, 15.664], [8.948, 1.287, 24.863], [9.33, 7.238, 14.271], [6.693, 8.69, 19.444], [0.035, 3.712, 18.933], [4.307, 7.426, 15.173], [7.369, 8.645, 13.379], [9.138, 2.81, 16.827], [3.847, 0.78, 19.259], [6.886, 0.44, 16.443], [7.164, 6.037, 13.162], [2.076, 4.764, 13.989], [5.679, 8.614, 15.372], [7.798, 3.279, 19.392], [4.162, 7.765, 13.304], [3.793, 4.233, 17.097], [5.913, 3.404, 17.672], [7.144, 9.928, 14.863], [2.32, 4.482, 12.154], [8.824, 8.551, 17.591], [9.466, 7.733, 16.114], [2.849, 0.574, 17.424], [7.02, 0.726, 13.822], [0.29, 2.308, 17.49], [1.137, 0.902, 16.552], [0.687, 7.761, 16.469], [2.459, 6.406, 14.514], [1.396, 3.526, 16.922], [8.88, 6.145, 16.595], [3.244, 7.789, 16.494], [1.301, 1.429, 18.895], [1.879, 2.532, 21.137], [8.983, 5.207, 18.609]]}, "structure_after_r2SCAN": {"cell_angstrom": [10.5, 10.5, 30.0], "elements": "O Si O Si O O Si Si O Si O Si O O O O Si O O O O Si Si O O O Si O O O O O Si O O O O Si O O O O Si O O Si Si Si O O O Si O O Si O O O O O O Si Si O O O O O Si Si Si Si O O O O O Hf O Hf O Hf O O O O Hf O O O Hf O O O Hf Hf O O O O O Hf O O O Hf O O O O O Hf Hf Hf Hf Hf Hf O O Hf O O O O Hf Hf O Hf O O Hf O Hf O O O O Hf Hf Hf O O O O O Mo O O O O O Mo O O O Gd O Mo O O Mo Mo O Mo O O O O O O O O Gd", "tags": "11000111100000111010100001100110101010001001010000001100100111111111110012121112111122121221121111122122122212211212212221221212222211112212121111111111111111111111111111111", "positions_angstrom": [[2.716, 9.884, 12.606], [6.947, 2.382, 11.038], [5.775, 4.204, 5.337], [0.482, 7.724, 5.98], [7.397, 4.171, 7.347], [2.726, 3.622, 9.733], [5.628, 10.417, 10.499], [3.856, 8.778, 12.144], [6.416, 3.532, 12.082], [7.151, 4.893, 5.9], [1.87, 5.605, 8.216], [2.647, 4.184, 8.226], [4.549, 8.046, 6.238], [10.038, 4.964, 7.212], [7.01, 2.786, 9.453], [8.131, 5.947, 9.183], [6.607, 6.464, 9.442], [0.224, 9.252, 5.436], [7.053, 7.986, 9.785], [6.677, 8.81, 7.351], [5.744, 1.342, 11.206], [1.114, 0.074, 5.888], [10.056, 5.0, 5.58], [2.691, 8.866, 8.141], [0.391, 0.531, 7.257], [0.522, 4.281, 14.427], [1.985, 3.241, 11.108], [0.072, 7.45, 7.556], [1.223, 1.496, 5.107], [0.021, 5.926, 9.832], [0.25, 0.65, 11.994], [8.544, 4.627, 5.076], [3.041, 9.364, 9.597], [0.797, 4.043, 5.1], [2.565, 1.841, 11.691], [3.434, 2.932, 5.392], [6.96, 10.348, 9.565], [5.918, 7.465, 6.869], [4.088, 4.281, 7.49], [10.306, 6.548, 5.098], [3.569, 1.962, 17.218], [8.363, 1.619, 7.442], [0.286, 5.98, 8.236], [0.368, 3.056, 10.988], [2.669, 10.062, 5.942], [7.007, 4.998, 11.927], [9.507, 0.617, 8.064], [7.537, 9.067, 8.697], [5.611, 6.534, 8.162], [2.092, 7.518, 5.928], [8.942, 9.605, 8.169], [4.738, 3.371, 6.294], [8.42, 1.911, 11.548], [9.861, 1.167, 9.524], [7.131, 2.637, 7.831], [1.788, 3.089, 7.354], [8.528, 4.716, 11.356], [5.706, 2.26, 7.064], [6.842, 6.506, 5.932], [6.078, 5.755, 10.788], [4.378, 10.277, 9.476], [9.93, 1.706, 11.029], [8.261, 7.248, 13.109], [3.485, 10.088, 16.178], [8.97, 7.191, 11.621], [3.3, 8.184, 10.713], [5.295, 9.418, 11.743], [1.841, 10.279, 10.168], [1.83, 0.388, 11.679], [9.088, 5.979, 10.525], [1.808, 2.898, 5.716], [3.081, 8.616, 6.576], [8.871, 9.42, 15.306], [1.968, 8.826, 24.945], [8.666, 7.728, 20.801], [5.468, 8.824, 24.941], [0.223, 6.428, 19.003], [0.354, 0.562, 20.578], [9.347, 0.831, 18.554], [3.719, 2.426, 24.507], [7.047, 0.571, 19.347], [3.539, 5.872, 20.587], [9.474, 5.194, 21.128], [4.714, 7.567, 20.625], [3.721, 3.896, 23.116], [7.22, 3.895, 23.125], [3.665, 9.284, 20.424], [1.977, 6.383, 24.889], [5.062, -0.099, 21.36], [0.218, 3.899, 23.128], [7.218, 2.422, 24.512], [8.836, -0.085, 21.271], [5.783, 2.508, 21.077], [8.968, 6.382, 24.896], [3.825, 1.841, 20.882], [8.458, 9.401, 19.384], [1.826, 5.144, 21.349], [2.693, 9.188, 18.558], [2.102, 10.246, 21.328], [1.972, 3.574, 24.937], [7.222, 1.17, 22.925], [7.653, 1.612, 20.922], [3.727, 6.424, 22.931], [0.211, 1.173, 22.93], [3.176, 5.896, 18.553], [5.471, 5.013, 23.413], [0.216, 9.144, 23.131], [7.221, 6.422, 22.934], [7.004, 5.686, 19.278], [3.717, 9.144, 23.124], [8.966, 3.573, 24.945], [7.5, 1.741, 17.773], [1.902, 7.392, 18.238], [3.72, 7.675, 24.518], [0.069, 7.148, 20.857], [0.218, 7.678, 24.524], [8.968, 5.014, 23.421], [9.576, 2.239, 21.079], [5.47, 1.13, 24.877], [7.218, 7.674, 24.521], [3.717, 1.169, 22.925], [0.063, 9.117, 19.928], [7.22, 9.142, 23.127], [5.47, 6.38, 24.89], [6.739, 7.047, 20.698], [0.217, 2.426, 24.515], [5.456, 5.274, 21.278], [5.469, 10.258, 23.408], [0.22, 6.425, 22.939], [8.966, 8.825, 24.949], [1.967, 10.261, 23.414], [5.466, 3.572, 24.938], [0.405, 3.693, 20.909], [2.184, 7.53, 20.411], [3.936, 3.747, 19.744], [3.242, 3.651, 14.956], [1.967, 1.134, 24.882], [8.967, 10.262, 23.415], [5.979, 3.962, 19.686], [1.971, 5.015, 23.415], [4.985, 5.797, 15.621], [8.964, 1.131, 24.888], [9.416, 7.181, 14.258], [6.728, 8.498, 19.427], [0.094, 3.545, 19.002], [4.305, 7.334, 15.207], [7.393, 8.561, 13.406], [9.116, 2.823, 16.976], [3.846, 0.615, 19.315], [6.947, 0.339, 16.474], [7.214, 5.97, 13.201], [2.126, 4.636, 14.017], [5.679, 8.548, 15.405], [7.8, 3.104, 19.477], [4.11, 7.748, 13.346], [3.852, 4.079, 17.123], [5.943, 3.25, 17.751], [7.134, 9.816, 14.887], [2.336, 4.431, 12.169], [8.877, 8.486, 17.618], [9.492, 7.67, 16.12], [2.819, 0.412, 17.491], [6.956, 0.626, 13.858], [0.3, 2.201, 17.542], [1.123, 0.796, 16.597], [0.715, 7.646, 16.527], [2.506, 6.278, 14.572], [1.402, 3.418, 16.945], [8.835, 6.098, 16.563], [3.29, 7.612, 16.591], [1.308, 1.258, 18.924], [1.867, 2.348, 21.154], [8.984, 4.992, 18.508]]}, "run_times": ["melt and quench of 2 cells with the learned potential PET-MAD, 64 runs (173 atoms): 2,677 to 6,083 s each on 4 vCPUs (AMD EPYC, Intel Xeon).", "r²SCAN relaxation in VASP, 128 runs (173 atoms): 1,698 to 10,120 s each on 16 vCPUs (AMD EPYC, Intel Xeon).", "HSE06 single point in VASP, 4 runs (173 atoms): 1,449 to 2,208 s each on 16 vCPUs (AMD EPYC, Intel Xeon)."]}